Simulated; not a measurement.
{"property": "how strain changes a point defect's energies", "host": "C54 TiSi2", "formula": "TiSi2", "defect": "Al on a site of Ti", "symbol": "Al_Ti", "method": "Plane-wave PAW DFT, in a supercell of 96 sites with 4×4×4 k-points, Methfessel–Paxton smearing of 0.2 eV and the defect's own symmetry, at 0 K and without vibrations, dispersion or spin–orbit coupling. It started on that site and was rattled and relaxed, and no other site was searched. PBEsol relaxed the atoms to 0.005 eV/Å without strain, and to 0.01 at each strain of the series. r²SCAN and RPBE each moved the atoms again, without strain. Each method has its own lattice and elastic constants, and its cutoff's middle is 390 eV in PBEsol, 450 eV in r²SCAN and 390 eV in RPBE. Each relaxed cell was searched for lower electronic states of that symmetry. A strained one starts from the unstrained structure and magnetic order, so another form may come lower under strain. Dipoles come from the stress less the perfect supercell's, averaged over the defect's own symmetry.", "known_error": "On about 4×4×4 k-points the main method (PBEsol, or RPBE in Fe, Co and Ni) missed 63 measured volumes of solutes and vacancies in elemental metals by just over 25% of their mean size on average, with every clear sign right, which narrowly fails a mark that was set beforehand. It was worst in iron and for both vacancies that were checked, whose contractions came out about twice the measured ones. No compound was checked. The series' departures from straight lines depend on the k-mesh, and are unsure.", "definitions": "Strain and stress are positive in tension. The conventional cell's a lies along x and its b in the plane of x and y, and tensors are listed as xx, yy, zz, yz, xz and xy. The elastic dipole is minus the formation energy's slope in the strain, with the atoms' chemical potentials fixed. The relaxation volume is that energy's slope in the pressure, where 1 Å³ is 6.24 meV/GPa. It's the crystal's change of volume at a fixed number of sites. An atom's listed neighbours are only its nearest, and may leave out bonds that are over about a tenth longer. Under biaxial strain the crystal is a film on the named plane with a free face, and under uniaxial stress a bar along the named direction with free sides, both by linear elasticity.", "notes": ["In this host the slopes under biaxial strain or uniaxial stress may depend on the k-mesh. In three of eight repeats on a finer k-mesh in non-cubic metals, a single defect's slope under biaxial strain or uniaxial stress moved by 12 to 17%, while its volume held."], "host_crystal": {"space_group": "Fddd", "a_b_c_Å": {"PBEsol": [4.761, 8.179, 8.499], "r²SCAN": [4.779, 8.228, 8.52], "RPBE": [4.836, 8.321, 8.611]}, "volume_per_atom_Å3": {"PBEsol": 13.79, "r²SCAN": 13.96, "RPBE": 14.44}, "bulk_modulus_GPa": {"PBEsol": 151, "r²SCAN": 147, "RPBE": 133}, "elastic_constants_in_PBEsol_GPa": {"C11": 336, "C12": 31, "C13": 87, "C22": 338, "C23": 27, "C33": 428, "C44": 76, "C55": 111, "C66": 124}}, "structure_in_PBEsol": {"point_group_within_0.04_Å": "222", "in_words": "One Al has 4 Si at 2.59 Å and 6 Si at 2.81 to 2.85 Å, and lies on a site of Ti, which in the perfect crystal has 10 neighbours at a mean 2.66 Å.", "nearest_atoms_Å": ["Al 0.00 0.00 0.00", "Si -1.21 0.75 -2.17", "Si 1.21 0.75 2.17", "Si -1.21 -0.75 2.17", "Si 1.21 -0.75 -2.17", "Si -2.44 -1.39 -0.02", "Si -2.44 1.39 0.02", "Si 2.44 -1.39 0.02", "Si 2.44 1.39 -0.02", "Si 0.00 -2.85 0.00", "Si 0.00 2.85 0.00"]}, "Bader_charges_and_volumes_in_PBEsol": "Al +1.62 e and 7.7 Å³; the perfect host's Si -0.54 e and 15.6 Å³; the perfect host's Ti +1.08 e and 10.2 Å³", "elastic_dipole_eV": {"PBEsol": [-1.0, 1.5, 4.6, 0.0, 0.0, 0.0], "r²SCAN": [-1.7, 1.5, 3.9, 0.0, 0.0, 0.0], "RPBE": [-1.1, 1.7, 4.0, 0.0, 0.0, 0.0]}, "relaxation_volume_Å3": {"PBEsol": 1.5, "r²SCAN": 1.1, "RPBE": 1.5}, "slopes_of_the_formation_energy": {"meV_per_%_of_biaxial_strain": {"(0 0 1)": {"PBEsol": 7, "r²SCAN": 11, "RPBE": 5}}, "meV_per_%_of_strain_under_uniaxial_stress": {"[1 0 0]": {"PBEsol": 20, "r²SCAN": 25, "RPBE": 20}}}, "agreement_of_the_methods": "Each of the defect's volumes and slopes has 3 methods. Of the 3 that aren't close to zero, they agree on every sign, and their range is a median 27% of the largest size.", "series_in_PBEsol": {"hydrostatic_pressure": {"volume_change_%": [-1.5, 0.0, 1.5], "pressure_GPa": [2.35, 0.0, -2.19], "defect": {"change_in_formation_energy_meV": [20, 0, -23], "mean_distance_from_Al_to_its_10_nearest_Si_Å": [2.714, 2.731, 2.748]}}, "biaxial_strain_on_(0 0 1)": {"strain_%": [-2.0, -1.0, 0.0, 1.0, 2.0], "stress_GPa": [-7.89, -3.73, 0.0, 3.33, 6.28], "volume_change_per_unit_strain": 1.73, "defect": {"change_in_formation_energy_meV": [-50, -16, 0, -1, -16], "mean_distance_from_Al_to_its_10_nearest_Si_Å": [2.689, 2.71, 2.731, 2.753, 2.775]}}, "uniaxial_stress_along_[1 0 0]": {"strain_%": [-1.0, 0.0, 1.0], "stress_GPa": [-3.27, 0.0, 3.06], "volume_change_per_unit_strain": 0.73, "defect": {"change_in_formation_energy_meV": [-25, 0, 16], "mean_distance_from_Al_to_its_10_nearest_Si_Å": [2.721, 2.731, 2.741]}}}, "run_times": ["PBEsol relaxation, in the DFT code (96 atoms): 12 s on 32 vCPUs (AMD EPYC).", "PBEsol relaxation and search for lower states of the perfect supercell, in the DFT code (96 atoms): 91 s on 32 vCPUs (AMD EPYC).", "PBEsol relaxation and search for lower states, in the DFT code (96 atoms): 142 s on 32 vCPUs (AMD EPYC).", "PBEsol relaxations and searches for lower states under strain of the perfect supercell, in the DFT code, 3 runs (96 atoms): 197 to 378 s each on 32 vCPUs (AMD EPYC).", "PBEsol relaxations and searches for lower states under strain, in the DFT code, 3 runs (96 atoms): 232 to 426 s each on 32 vCPUs (AMD EPYC).", "r²SCAN relaxation and search for lower states of the perfect supercell, in the DFT code (96 atoms): 160 s on 32 vCPUs (AMD EPYC).", "r²SCAN relaxation and search for lower states, in the DFT code (96 atoms): 166 s on 32 vCPUs (AMD EPYC).", "RPBE relaxation and search for lower states of the perfect supercell, in the DFT code (96 atoms): 89 s on 32 vCPUs (AMD EPYC).", "RPBE relaxation and search for lower states, in the DFT code (96 atoms): 115 s on 32 vCPUs (AMD EPYC)."]}